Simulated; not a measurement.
{"formula": "Ti3Zn3N", "space_group": "Fd-3m", "property": "core-level shift in X-ray photoemission", "of": {"line": "Zn 2p", "reference": "zinc, in space group 194"}, "method": {"name": "r²SCAN without spin–orbit coupling, with a core electron lifted to the Fermi level on one atom in a supercell of 28 atoms, and the valence electrons relaxed (ΔSCF). Our own script subtracts the reference crystal's result", "program": "VASP 6.6.1", "known_error": "Our only tests on magnets were ten lines of Fe, Co, Ni, NiO, Co₃Sn₂S₂, CuBi₂O₄ and VN (to which r²SCAN gives moments), of which divalent Cu's lay 1.5 eV below the measured one, and the others from 0.7 below to 0.4 above, while in ionic oxides without moments most lines were about 1 eV too high."}, "notes": ["The sites of Zn are numbered as the structure lists them, and a value without a site is the mean over its atoms.", "A positive shift is a higher binding energy than the reference's. The initial-state part is from the level's depth in the ground state, and the screening part is positive where the hole is screened less well than in the reference. Satellites, vibrations and surfaces are left out.", "The level's depth is from the crystal's own cell, and the screening part from two runs of the supercell with the same settings, with the hole and without. There the hole's atom is a species of its own, and the others may have softer PAW files.", "The reference was calculated at its measured structure."], "caution": "The crystal's structure or ground state is in some doubt; see the notes after the results.", "values": {"binding_energy_from_the_fermi_level_eV": 1021.39, "binding_energy_shift_eV": -0.41, "initial_state_part_eV": -0.14, "screening_part_eV": -0.26, "binding_energy_from_the_fermi_level_by_site_eV": {"Zn1": 1021.44, "Zn2": 1021.37}, "binding_energy_shift_by_site_eV": {"Zn1": -0.36, "Zn2": -0.43}, "initial_state_part_by_site_eV": {"Zn1": -0.12, "Zn2": -0.16}, "screening_part_by_site_eV": {"Zn1": -0.25, "Zn2": -0.27}, "counted_from": "the Fermi level", "reference_counted_from": "the Fermi level"}, "structure": {"origin_choice": 2, "cell": {"a": 11.4}, "sites": [["Ti", "48f", 0.4445, 0.125, 0.125], ["Zn", "16c", 0, 0, 0], ["Zn", "32e", 0.2089, 0.2089, 0.2089], ["N", "16d", 0.5, 0.5, 0.5]], "relaxed_in": "r²SCAN", "starting_structure": "a calculated one from the Materials Project"}, "ground_state": {"method": "r²SCAN", "program": "our DFT code", "energy_above_hull_meV_per_atom": 0, "magnetic_order": "antiferromagnetic", "kind_of_order_is_decided_in_this_method": false}, "notes_on_the_results": {"notes": ["The spins were started in the crystal's antiferromagnetic order. The reference, zinc, is calculated with no moments allowed, so any shift includes what the moments themselves do.", "The remaining notes are on the crystal's structure and ground state.", "The magnetic order is undecided, since the lowest states are too close to rank with confidence. DFT often gives a metal weak moments that the real one lacks, so this one's may not be real."]}, "run_times": {"this_property": ["VASP, r²SCAN ground state with its core levels, 2 runs: 24 s (2 atoms, 8,750 k-points) and 23 min (28 atoms, 6×6×6 k-mesh, spin-polarised) on 16 vCPUs (AMD EPYC).", "VASP, r²SCAN ΔSCF core-level binding energy from a ground state and a core-hole run, 3 runs (4×4×4 k-mesh): from 4.3 min (36 atoms) to 28 min (28 atoms, spin-polarised) on 16 vCPUs (AMD EPYC), summing to 49 min.", "Together these used 19 vCPU-hours.", "Its runs, timed or not, include those on its reference."]}}